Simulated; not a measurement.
{"material": "amorphous SiO₂/largely crystalline HfO₂ with an oxide layer of 50% B and 50% Mo", "family": "dipole layers between amorphous silica and largely crystalline hafnia", "design": {"dopant": "Mo", "codopant": "B", "share": 50}, "added_cations_1e14_per_cm2": {"B": 3.63, "Mo": 3.63}, "method": "Learned potentials made this structure. NEP89 quenched the two films, and PET-MAD relaxed them, and then, with every mass set to 25 u, melted the middle of the stack at 5000 K, held it at 3200 K for 4.5 ps, cooled it to 1400 K in 9 ps and then to 100 K, and relaxed it. r²SCAN at 500 eV (PAW, Γ point, dipole correction) then relaxed it for up to 12 steps, towards 0.12 eV/Å. Atoms tagged 0 stayed where the potentials put them, and those tagged 2 moved as one body. The undoped stacks' and crystalline oxides' values were calculated beforehand in the DFT code, with the same PAW files. A threshold shift is the vacuum step of a blank, which is the same stack with a layer of HfO₂, less this stack's.", "check_against_measurements": "This method missed its check: for six elements, differences between mean shifts were 0.32 V off, where 0.25 was allowed and predicting no change gives 0.44. That supports a large change's direction, and not its size. The other quantities are unchecked. No measured shift was compared for B. No measured shift was compared for Mo.", "limits": "There is no silicon channel, gate metal or fixed charge, and the layer was put at the interface by hand. The potentials have no explicit long-range electrostatics. PET-MAD's energies favour large dipoles more than r²SCAN's do, so it probably exaggerates differences between layers. The slab's free faces can set its gap. The melt's height is fixed by an assumed volume for each oxide, which the added thickness mostly repeats.", "note": "This is one small glass. Its step scatters from glass to glass by 0.6 to 1.2 V, depending on the layer, so only the mean of many is a prediction. A state's shares are as the DFT code divides it among the atoms, and another division would give other shares.", "zero_of_the_shifts": "The blank only adds HfO₂ to HfO₂, which should shift nothing, yet its vacuum step lies 0.26 ± 0.05 V from that of the stack with no layer, for an unknown cause. So the zero of these shifts is unsure by about that much, and those from the blank were mostly more negative than the measured ones. This layer's mean shift is negative from the blank and positive from the stack with no layer, so the calculation doesn't show which way it moves a threshold.", "threshold_shift_of_all_cells_V": {"mean": -0.224, "standard_error": 0.072, "cells": 122, "mean_from_the_stack_with_no_layer": 0.048}, "r2SCAN": {"vacuum_step_hafnia_less_silica_eV": -0.716, "slab_gap_eV": 1.889, "highest_filled_state_shares": {"O": 0.93, "Si": 0.0, "Hf": 0.06, "B": 0.01, "Mo": 0.0}, "lowest_empty_state_shares": {"O": 0.4, "Si": 0.01, "Hf": 0.0, "B": 0.01, "Mo": 0.58}, "threshold_shift_V": -1.125, "largest_force_left_eV_per_angstrom": 0.555, "dopants": {"B": {"effective_coordination_number": 2.96, "oxygen_bond_angstrom": 1.37, "share_of_its_oxygens_on_Si": 0.5, "share_of_its_oxygens_on_Hf": 0.42}, "Mo": {"effective_coordination_number": 3.81, "oxygen_bond_angstrom": 1.773, "share_of_its_oxygens_on_Si": 0.19, "share_of_its_oxygens_on_Hf": 0.38}}, "Si_O_Si_bridges": 43, "oxygens_on_one_Si": 10, "O_O_bonds": 0}, "structure_from_the_learned_potentials": {"cell_angstrom": [10.5, 10.5, 30.0], "elements": "O Si O Si O O Si Si O Si O Si O O O O Si O O O O Si Si O O O Si O O O O O Si O O O O Si O O O O Si O O Si Si Si O O O Si O O Si O O O O O O Si Si O O O O O Si Si Si Si O Hf O O Hf O O O Hf Hf O O O Hf O Hf O Hf O O Hf O O O O Hf O O O O O Hf Hf O O Hf Hf O O Hf Hf O Hf O O Hf O O O O O O O O Hf O Hf O Hf O O O O O O Hf O O O Hf Hf Hf B Mo B B O O Mo O Mo O B O O O O O O O O Mo O O O O O O", "tags": "00111000011111000101011110011001010101110110101111110011011000000000001111222222211212111121222212111111212122222222212111122221112212121111211111111111111111111111111111", "positions_angstrom": [[10.264, 2.8, 5.521], [2.263, 7.018, 7.065], [10.343, 1.072, 14.005], [7.913, 1.286, 11.819], [3.255, 9.889, 10.011], [3.798, 2.827, 8.31], [10.419, 5.594, 7.56], [8.931, 3.667, 6.029], [3.517, 6.931, 6.062], [4.321, 9.18, 11.03], [3.566, 1.679, 10.782], [3.594, 3.04, 9.908], [5.389, 4.928, 13.321], [5.865, 9.062, 10.53], [2.628, 7.058, 8.646], [5.298, 7.05, 7.886], [6.586, 6.3, 8.478], [7.997, 6.794, 14.443], [7.691, 7.498, 8.543], [9.024, 7.223, 10.671], [1.378, 5.684, 6.882], [9.31, 3.946, 12.696], [3.766, 1.252, 12.338], [4.672, 3.97, 10.753], [0.955, 0.778, 10.644], [4.754, 1.205, 6.369], [3.985, 2.627, 6.706], [6.978, 0.902, 10.545], [8.637, 8.692, 13.16], [5.816, 10.239, 8.339], [1.142, 0.468, 6.151], [4.262, 10.193, 12.333], [9.658, 3.0, 8.591], [2.376, 1.375, 13.194], [2.437, 2.69, 6.157], [2.875, 4.301, 12.578], [10.167, 6.987, 8.337], [7.779, 6.316, 11.216], [2.12, 3.688, 10.104], [4.755, 2.408, 12.915], [7.506, 3.908, 5.243], [1.225, 8.48, 10.581], [6.839, 10.017, 9.619], [3.308, 9.922, 7.461], [9.492, 2.18, 9.979], [5.055, 7.336, 6.299], [1.645, 9.952, 10.023], [9.045, 7.905, 9.218], [6.753, 5.802, 10.049], [8.543, 5.209, 12.091], [8.444, 9.52, 9.393], [1.7, 4.476, 11.458], [1.452, 8.335, 6.557], [1.031, 9.946, 8.557], [2.307, 7.265, 10.272], [0.299, 3.875, 12.034], [5.306, 8.948, 6.075], [1.599, 6.017, 10.995], [3.689, 7.667, 11.089], [5.923, 6.235, 5.433], [10.247, 4.506, 8.743], [1.723, 9.815, 7.136], [6.281, 4.722, 6.004], [6.855, 5.044, 7.494], [4.933, 3.802, 6.076], [8.547, 2.899, 7.412], [9.44, 5.187, 6.339], [0.447, 2.175, 8.006], [0.943, 2.064, 6.436], [4.836, 10.209, 7.033], [1.359, 1.557, 14.418], [4.486, 3.966, 12.416], [0.226, 9.071, 14.561], [0.36, 9.341, 19.411], [0.576, 6.412, 24.693], [0.57, 8.854, 24.755], [9.325, 2.466, 24.332], [2.321, 6.461, 22.735], [4.071, 6.411, 24.692], [2.322, 1.214, 22.751], [2.321, 7.707, 24.324], [6.194, 5.986, 14.815], [5.354, 0.056, 15.696], [9.322, 9.186, 22.942], [0.845, 7.608, 20.232], [5.824, 2.466, 24.332], [2.105, 5.092, 19.03], [4.261, 9.338, 19.526], [6.962, 8.919, 17.309], [2.303, 6.306, 20.648], [5.819, 6.465, 22.734], [7.62, 0.007, 21.078], [0.574, 5.048, 23.217], [2.322, 3.932, 22.935], [7.573, 8.854, 24.757], [0.573, 3.61, 24.751], [7.706, 2.594, 20.819], [9.322, 7.71, 24.325], [9.648, 4.953, 18.983], [8.498, 10.207, 15.624], [4.848, 5.785, 18.708], [7.567, 5.616, 21.095], [5.061, 6.36, 16.407], [9.399, 6.331, 20.55], [4.072, 10.3, 23.233], [0.517, 0.05, 21.097], [9.325, 6.462, 22.738], [2.315, 1.306, 20.517], [7.574, 10.302, 23.235], [5.824, 3.936, 22.938], [7.574, 1.168, 24.71], [2.323, 2.464, 24.333], [0.572, 10.3, 23.234], [9.326, 3.932, 22.933], [7.576, 5.048, 23.214], [0.576, 1.167, 24.709], [4.071, 8.852, 24.753], [9.214, 1.437, 20.71], [4.074, 1.166, 24.708], [7.373, 4.884, 16.159], [3.922, 2.491, 20.796], [9.324, 6.835, 16.835], [5.79, 3.1, 19.191], [5.824, 9.19, 22.945], [7.576, 3.611, 24.748], [5.823, 1.218, 22.751], [5.822, 7.708, 24.324], [2.301, 10.169, 19.272], [7.534, 9.524, 19.229], [4.076, 4.284, 17.136], [4.072, 5.048, 23.216], [2.322, 9.186, 22.942], [4.162, 8.864, 17.532], [9.323, 1.213, 22.752], [6.123, 8.275, 20.003], [7.571, 6.413, 24.688], [0.364, 2.516, 20.114], [5.889, 1.707, 20.59], [0.534, 5.265, 21.183], [4.026, 0.042, 21.13], [4.072, 3.609, 24.749], [4.011, 3.83, 19.161], [0.806, 3.71, 18.554], [5.778, 6.379, 20.423], [4.657, 5.471, 17.348], [1.453, 9.248, 15.805], [10.155, 1.169, 10.681], [10.42, 3.684, 15.33], [7.005, 7.205, 12.338], [10.199, 3.98, 16.666], [5.484, 8.981, 16.27], [5.714, 8.024, 14.734], [9.009, 10.247, 14.05], [9.012, 8.184, 19.753], [7.87, 7.56, 13.372], [8.244, 2.796, 12.254], [3.753, 7.658, 20.442], [9.522, 3.99, 14.322], [1.866, 0.56, 15.624], [9.358, 0.534, 11.59], [0.76, 8.891, 17.412], [4.112, 5.154, 21.039], [7.535, 0.606, 13.273], [8.502, 5.507, 17.442], [9.282, 0.204, 19.014], [5.818, 0.236, 19.154], [2.432, 2.482, 18.702], [7.406, 6.192, 18.627], [2.723, 8.242, 15.337], [1.112, 3.031, 15.022]]}, "structure_after_r2SCAN": {"cell_angstrom": [10.5, 10.5, 30.0], "elements": "O Si O Si O O Si Si O Si O Si O O O O Si O O O O Si Si O O O Si O O O O O Si O O O O Si O O O O Si O O Si Si Si O O O Si O O Si O O O O O O Si Si O O O O O Si Si Si Si O Hf O O Hf O O O Hf Hf O O O Hf O Hf O Hf O O Hf O O O O Hf O O O O O Hf Hf O O Hf Hf O O Hf Hf O Hf O O Hf O O O O O O O O Hf O Hf O Hf O O O O O O Hf O O O Hf Hf Hf B Mo B B O O Mo O Mo O B O O O O O O O O Mo O O O O O O", "tags": "00111000011111000101011110011001010101110110101111110011011000000000001111222222211212111121222212111111212122222222212111122221112212121111211111111111111111111111111111", "positions_angstrom": [[10.264, 2.8, 5.521], [2.263, 7.018, 7.065], [10.23, 0.853, 13.961], [7.813, 1.288, 11.802], [3.208, 9.84, 10.017], [3.798, 2.827, 8.31], [10.419, 5.594, 7.56], [8.931, 3.667, 6.029], [3.517, 6.931, 6.062], [4.298, 9.135, 11.015], [3.461, 1.628, 10.778], [3.482, 2.979, 9.886], [5.139, 4.967, 13.153], [5.829, 8.997, 10.486], [2.628, 7.058, 8.646], [5.298, 7.05, 7.886], [6.586, 6.3, 8.478], [7.275, 7.332, 14.642], [7.691, 7.498, 8.543], [8.954, 7.164, 10.705], [1.378, 5.684, 6.882], [9.177, 3.928, 12.64], [3.682, 1.188, 12.339], [4.521, 3.94, 10.713], [0.871, 0.719, 10.664], [4.754, 1.205, 6.369], [3.985, 2.627, 6.706], [6.894, 0.862, 10.533], [8.347, 8.751, 13.042], [5.816, 10.239, 8.339], [1.142, 0.468, 6.151], [4.268, 10.158, 12.3], [9.658, 3.0, 8.591], [2.299, 1.213, 13.194], [2.437, 2.69, 6.157], [2.668, 4.166, 12.522], [10.167, 6.987, 8.337], [7.676, 6.311, 11.273], [1.993, 3.601, 10.033], [4.63, 2.384, 12.896], [7.506, 3.908, 5.243], [1.175, 8.438, 10.566], [6.819, 9.979, 9.622], [3.308, 9.922, 7.461], [9.453, 2.144, 9.937], [5.055, 7.336, 6.299], [1.598, 9.922, 10.039], [9.034, 7.872, 9.26], [6.728, 5.779, 10.042], [8.382, 5.266, 12.275], [8.435, 9.486, 9.435], [1.555, 4.422, 11.363], [1.452, 8.335, 6.557], [1.031, 9.946, 8.557], [2.281, 7.24, 10.264], [0.104, 3.922, 11.863], [5.306, 8.948, 6.075], [1.571, 5.97, 10.92], [3.649, 7.632, 11.1], [5.923, 6.235, 5.433], [10.247, 4.506, 8.743], [1.723, 9.815, 7.136], [6.281, 4.722, 6.004], [6.855, 5.044, 7.494], [4.933, 3.802, 6.076], [8.547, 2.899, 7.412], [9.44, 5.187, 6.339], [0.447, 2.175, 8.006], [0.943, 2.064, 6.436], [4.836, 10.209, 7.033], [1.265, 1.236, 14.43], [4.284, 3.903, 12.354], [-0.223, 8.927, 14.659], [-0.498, 9.009, 19.169], [-0.31, 6.04, 24.413], [-0.315, 8.482, 24.475], [8.44, 2.094, 24.052], [1.436, 6.09, 22.455], [3.186, 6.039, 24.412], [1.437, 0.842, 22.471], [1.436, 7.336, 24.044], [5.696, 6.042, 14.681], [4.697, 0.143, 15.256], [8.436, 8.814, 22.662], [-0.052, 7.271, 20.026], [4.939, 2.094, 24.052], [1.379, 4.826, 18.757], [3.372, 9.061, 19.182], [6.148, 8.888, 16.936], [1.422, 5.998, 20.377], [4.934, 6.094, 22.454], [6.716, -0.345, 20.777], [-0.311, 4.677, 22.937], [1.437, 3.56, 22.655], [6.688, 8.482, 24.477], [-0.312, 3.239, 24.471], [6.84, 2.236, 20.554], [8.437, 7.338, 24.045], [8.802, 4.673, 18.661], [8.187, 10.222, 15.667], [4.384, 5.326, 18.496], [6.673, 5.377, 20.696], [4.524, 5.966, 16.213], [8.532, 6.02, 20.244], [3.187, 9.929, 22.953], [-0.353, -0.324, 20.844], [8.44, 6.09, 22.458], [1.457, 1.002, 20.285], [6.688, 9.93, 22.955], [4.939, 3.565, 22.658], [6.688, 0.797, 24.43], [1.438, 2.092, 24.053], [-0.313, 9.929, 22.954], [8.441, 3.56, 22.653], [6.691, 4.676, 22.934], [-0.309, 0.795, 24.429], [3.185, 8.48, 24.473], [8.352, 1.086, 20.435], [3.188, 0.794, 24.428], [7.012, 4.746, 15.599], [3.109, 2.144, 20.59], [9.308, 6.352, 16.266], [4.93, 2.59, 18.855], [4.938, 8.818, 22.665], [6.691, 3.239, 24.468], [4.938, 0.846, 22.471], [4.936, 7.336, 24.044], [1.448, 9.906, 19.03], [6.688, 9.174, 18.928], [3.369, 3.964, 16.922], [3.187, 4.676, 22.936], [1.436, 8.815, 22.662], [3.184, 8.898, 17.037], [8.438, 0.841, 22.472], [5.242, 7.936, 19.596], [6.686, 6.042, 24.408], [-0.454, 2.149, 19.987], [5.038, 1.299, 20.32], [-0.331, 4.863, 20.85], [3.196, -0.348, 20.842], [3.187, 3.237, 24.469], [3.243, 3.484, 18.927], [0.011, 3.453, 18.503], [4.821, 6.127, 20.252], [4.081, 5.071, 17.124], [1.117, 8.757, 15.806], [10.073, 1.131, 10.669], [10.252, 3.336, 15.274], [6.78, 7.164, 12.325], [9.784, 3.535, 16.557], [4.686, 9.102, 15.937], [4.726, 7.994, 14.549], [8.78, 10.205, 14.118], [8.166, 7.923, 19.602], [7.47, 7.742, 13.389], [8.106, 2.835, 12.099], [2.884, 7.317, 20.037], [9.482, 3.775, 14.217], [1.692, 0.065, 15.473], [9.254, 0.54, 11.575], [0.237, 8.417, 17.328], [3.222, 4.829, 20.781], [7.411, 0.696, 13.269], [8.136, 5.335, 16.912], [8.444, -0.138, 18.742], [4.935, -0.13, 18.84], [1.61, 2.199, 18.531], [7.085, 6.355, 17.813], [1.892, 7.414, 15.158], [0.953, 2.681, 15.087]]}, "run_times": ["melt and quench of 2 cells with the learned potential PET-MAD, 64 runs (170 atoms): 2,168 to 5,358 s each on 4 vCPUs (AMD EPYC, Intel Xeon).", "r²SCAN relaxation, 128 runs (170 atoms): 112 to 1,341 s each on 16 vCPUs (AMD EPYC, Intel Xeon).", "HSE06 single point, 4 runs (170 atoms): 652 to 922 s each on 16 vCPUs (AMD EPYC, Intel Xeon)."]}